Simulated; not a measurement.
{"formula": "C6H6CuN2O4", "space_group": "C2/c", "property": "band gap and magnetic moments under pressure", "method": {"name": "r²SCAN+rVV10, from cells of slightly less and more volume with the shape and atoms relaxed, at 0 K", "program": "dft", "known_error": "In our tests of r²SCAN on nine mostly stiff crystals without moments, the gap's dE/d ln V was on average 1.0 eV from the measured one and its dE/dP 7 meV per GPa, though a soft crystal's error per GPa can be many times that, and those tests say nothing of a magnet's slopes."}, "notes": ["The remaining notes are on the crystal's structure and ground state.", "Another structure of this formula may hold other molecules, as an isomer does, and then isn't a form of the same compound.", "r²SCAN binds monovalent Cu in oxides too weakly against divalent Cu and the metal, by about 0.1 eV for each Cu atom in our test against measurement. So it makes Cu₂O unstable against CuO and Cu, though the real one is stable.", "Without a U, the gap in r²SCAN+rVV10 of a compound with moments on an open d shell can be several times too narrow.", "r²SCAN+rVV10 can choose the wrong magnetic order, or give one to a crystal that really has none."], "caution": "Some of these results are doubtful; see the notes after them.", "values": {"gap_slope_with_pressure_meV_per_GPa": 13.0, "gap_slope_with_log_volume_eV": -0.37, "least_direct_gap_slope_with_log_volume_eV": -0.41, "log_moment_slope_with_log_volume": -0.05, "hydrostatic_bulk_modulus_GPa": 28.6}, "structure": {"cell": {"a": 11.298, "b": 7.539, "c": 8.48, "beta": 94.38}, "sites": [["Cu", "4c", 0.25, 0.25, 0], ["C", "8f", 0.0012, 0.1749, 0.4744], ["C", "8f", 0.1038, 0.0744, 0.4708], ["C", "8f", 0.1631, 0.4703, 0.2478], ["O", "8f", 0.1427, 0.4875, 0.885], ["O", "8f", 0.2201, 0.3311, 0.2141], ["N", "8f", 0.102, 0.1002, 0.9965], ["H", "8f", 0.0031, 0.3166, 0.4551], ["H", "8f", 0.1308, 0.4441, 0.6484], ["H", "8f", 0.1873, 0.1351, 0.4471]], "relaxed_in": "r²SCAN+rVV10", "starting_structure": "a measured one from the Crystallography Open Database"}, "ground_state": {"method": "r²SCAN+rVV10", "program": "dft", "energy_above_hull_meV_per_atom": 255, "band_gap_eV": 1.58, "magnetic_order": "antiferromagnetic"}, "notes_on_the_results": {"notes": ["With 2% less and more volume (steps of 0.02 in ln V), and the shape and atoms relaxed, in the same magnetic order, the pressure changes by +0.60 and −0.54 GPa, which is a bulk modulus of 28.6 GPa. Each 1% of volume changes a by 0.22%, b by 0.26% and c by 0.45%, and the angles too.", "The r²SCAN+rVV10 gap changes by +6 meV when squeezed and by −9 meV when stretched, so dE/d ln V is −0.37 eV and dE/dP is 13.0 meV per GPa.", "The least direct gap changes by +7 meV when squeezed and by −10 meV when stretched, so its dE/d ln V is −0.41 eV and its dE/dP is 14.2 meV per GPa.", "The integral of the spin density's size, which is 0.06 μB per atom, changes by +0.08% when squeezed and by −0.12% when stretched, so d ln m/d ln V is −0.05.", "A slope of under 1 eV in the volume is within the method's error, so even its sign is unsure.", "The remaining notes are on the crystal's structure and ground state.", "Its volume ends 5% smaller than in the measured structure from which it began.", "Another structure of this formula, a measured one (COD 4308564) in space group C2/c too but with its atoms arranged differently, lies 10 meV per atom below the crystal."]}, "run_times": {"this_property": ["r²SCAN+rVV10 relaxation in a fixed cell, 9 runs (76 atoms, 60 k-points, spin-polarised): from 62 s (3 steps) to 2.9 min (8 steps) on 16 vCPUs (AMD EPYC), summing to 15 min.", "r²SCAN+rVV10 single point with band energies, 3 runs (76 atoms, 60 k-points, spin-polarised): from 50 s (bands at 22 k-points) to 1.7 min (bands at 47 k-points) on 16 vCPUs (AMD EPYC), summing to 3.8 min.", "Together these used 5.0 vCPU-hours."]}}